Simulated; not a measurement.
{"formula": "GdPb3", "space_group": "Pm-3m", "property": "relaxed structure and formation energy", "method": {"name": "r²SCAN", "program": "our DFT code", "known_error": "On alloys and other crystals with few anions or none in our tests, it missed measured formation enthalpies by 0.05 eV per atom and volumes by 1.5% on average. Its competing phases and elements may have used one too. Put on one zero, their energies agreed within 0.13 meV per atom in nine of ten, but about one magnetic run in fifty ended in another state."}, "notes": ["A learned potential took the relaxation's first steps, and DFT finished it. No distortion of lower symmetry was looked for, except any that an order of spins or orbitals brings, so the crystal may be unstable against one.", "The hull is built from a list of measured and predicted phases of these elements, in the same method. Most of those were relaxed by a learned potential and then loosely by DFT, which in a few left the potential's cell as it was.", "Without spin–orbit coupling, which lowers free atoms of Tl, Pb, Bi and Po, the cohesive energy is too high.", "The states at the Fermi level are averaged over about 0.1 eV.", "The formation energy is relative to ferromagnetic hcp Gd and fcc Pb.", "Our list of phases has no other structure of this formula, so none was compared.", "r²SCAN can choose the wrong magnetic order in a metal."], "structure": {"cell": {"a": 4.866}, "sites": [["Gd", "1a", 0, 0, 0], ["Pb", "3c", 0, 0.5, 0.5]], "relaxed_in": "r²SCAN", "before_relaxation": {"source": "a measured one from the Crystallography Open Database", "space_group": "Pm-3m", "cell": {"a": 4.828}, "sites": [["Gd", "1a", 0, 0, 0], ["Pb", "3c", 0, 0.5, 0.5]]}}, "values": {"formation_energy_eV_per_atom": -0.383, "energy_above_hull_meV_per_atom": 3, "cohesive_energy_eV_per_atom": 3.5, "band_gap_eV": 0.0, "states_at_fermi_level_per_eV_per_atom": 0.7, "unenhanced_sommerfeld_coefficient_mJ_per_K2_per_mol_of_atoms": 1.64, "density_g_per_cm3": 11.23, "volume_Å3_per_atom": 28.8, "magnetic_order": "antiferromagnetic", "kind_of_order_is_decided_in_this_method": true, "net_moment_μB_per_formula_unit": 0.0, "formation_energy_with_spin_orbit_eV_per_atom": -0.414, "band_gap_with_spin_orbit_eV": 0.0, "states_at_fermi_level_with_spin_orbit_per_eV_per_atom": 0.69, "dimensions_of_bonding": 3, "is_polar": false, "nearest_neighbours_Å": {"Gd–Pb": 3.44}, "neighbours": {"Gd": "12 Pb at 3.44 Å [cuboctahedron]", "Pb": "4 Gd at 3.44 Å and 8 Pb at 3.44 Å [cuboctahedron]"}, "lowest_mixture_of_other_formulas": [{"formula": "Gd2Pb5", "space_group": "Cmmm", "share_of_atoms": 0.875, "formation_energy_eV_per_atom": -0.442, "structure_is_by_analogy": true}, {"formula": "Pb", "share_of_atoms": 0.125}], "energy_above_that_mixture_meV_per_atom": 3}, "measured": ["Measured at an unlisted temperature: a = 4.828 Å (Atti della Accademia Nazionale dei Lincei, Classe di Scienze Fisiche, Matematiche e Naturali, Rendiconti, Serie 8 29, 62, 1960; COD 1523856). The relaxed volume is 2.4% larger.", "The measured enthalpy of formation is −0.466 ± 0.021 eV per atom, a preliminary result, at room temperature, by direct calorimetry, taken here to be of the form with space group Pm-3m (Gambino et al., Pure and Applied Chemistry, 1995).", "A measured enthalpy of formation is usually for about 298 K, and from the elements in their standard states. It includes zero-point motion and the heat that the compound and its elements take up from 0 K, which a calculated formation energy leaves out.", "Measured: formation enthalpy -42.88 kcal/mol (AuCu3 type, 298 K, DTA).", "Measured: formation enthalpy -180 kJ/mol (give or take 0.021, a preliminary result, at room temperature, by direct calorimetry).", "Measured: volume 28.13 Å³/atom (diffraction)."], "notes_on_the_results": {"notes": ["The values with spin–orbit coupling rest on a further run, with no atom moved and the spins started along c. All the others leave it out. In our tests on six compounds, our DFT code and VASP differed by 0.01 eV per atom on average in the coupling's effect on the formation energy. The coupling's change in the states at the Fermi level is only rough, above all near a band's edge, since its tetrahedra aren't corrected for the bands' curvature.", "The relaxed crystal is itself among the listed phases, one from the Materials Project, and the Materials Project or the COD lists a sample in its space group."]}, "run_times": {"relaxation_and_ground_state": ["Our DFT code, r²SCAN single point, 7 runs (spin-polarised): from 4 s (4 atoms, 5×5×5 k-mesh) to 39 s (8 atoms, 1,024 k-points) on 4 vCPUs, summing to 85 s.", "Our DFT code, r²SCAN relaxation (4 atoms, 500 k-points, spin-polarised, 4 steps): 7 s on 4 vCPUs (AMD EPYC 9R05).", "Our DFT code, r²SCAN relaxation (4 atoms, 2,048 k-points, spin-polarised, 4 steps): 6 s on 16 vCPUs (AMD EPYC).", "Our DFT code, r²SCAN single point with band energies (8 atoms, 1,024 k-points, bands at 118 k-points, spin-polarised): 14 s on 16 vCPUs (AMD EPYC).", "Our DFT code, r²SCAN single point with density of states (8 atoms, 108 k-points, 864-point k-mesh for the density of states, spin-polarised): 19 s on 4 vCPUs (Intel Xeon 6975P-C).", "Our DFT code, r²SCAN+SOC single point with density of states (8 atoms, 108 k-points, 864-point k-mesh for the density of states): 3.9 min on 16 vCPUs (Intel Xeon).", "Together these used 75 vCPU-minutes."]}}